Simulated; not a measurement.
{"formula": "CaPdZn3", "space_group": "Cmcm", "property": "orbital make-up of the electronic states", "method": {"name": "r²SCAN, with Löwdin's projections of the states", "program": "our DFT code", "known_error": "In our tests on 61 crystals, our DFT code and VASP agreed within 0.05 eV on a centre and 1 point on a share nine times in ten, but another choice of orbitals often changes a share by 10 to 60% of itself, and typically moves a centre by 0.1 eV, or by 0.3 for an early metal's d and 0.7 for a metal's p."}, "notes": ["Our DFT code projects the states on free atoms' orbitals, made orthogonal by Löwdin's method, and our own script averages over energy, so counts and shares are approximate.", "A shell's centre is the mean energy of the middle 80% of its filled states, over all its element's atoms, and its marks are the means around their 10% and 90% points. Its count includes its share of the bonds, so a formally empty shell has one too.", "In our tests against measurement (in arXiv:1505.05245 and arXiv:2007.11150), r²SCAN put the d states of Zn and Cd 1.6 to 3.2 eV too high.", "Energies are from the Fermi level, and states are counted down to −12 eV, or −17 for Zn 3d. A shell may have gaps between its marks, so its centre is a mean and needn't be a level. Weight in a distant band can pull a mark far out, and the centre too.", "Densities of states are of both spins, and are converged to about 5%, except beside narrow peaks and in dips. Those at the Fermi level are averaged over about 0.1 eV, so beside a steep edge they take in its tail.", "The empty d shell of Ca is projected on for the shares, and not for the counts.", "The d shell of Ca is wide enough to take in part of the neighbours' states, so its weight at the Fermi level can be too high."], "caution": "Some of these results are doubtful; see the notes after them.", "values": {"filled_shells": {"Pd 4d": {"electrons_per_atom": 9.6, "centre_eV": -3.32, "lower_mark_eV": -5.1, "upper_mark_eV": -1.9}, "Zn 3d": {"electrons_per_atom": 10.0, "centre_eV": -7.49, "lower_mark_eV": -7.9, "upper_mark_eV": -7.1}}, "states_at_the_fermi_level_per_eV_per_atom": 0.48, "mean_states_per_eV_per_atom_in_ranges_from_the_fermi_level": {"−1.5 to 0 eV": 0.34, "−0.3 to 0 eV": 0.38, "0 to 0.3 eV": 0.45, "0 to 1.5 eV": 0.44}, "shares_at_the_fermi_level_percent": {"Ca 3d": 27, "Pd 4d": 8, "Zn 3d": 1, "the rest": 65}, "states_at_the_fermi_level_per_eV_per_atom_of_its_element": {"Ca 3d": 0.63, "Pd 4d": 0.18, "Zn 3d": 0.008}}, "structure": {"cell": {"a": 5.68, "b": 11.95, "c": 5.401}, "sites": [["Ca", "4c", 0, 0.3958, 0.25], ["Pd", "4a", 0, 0, 0], ["Zn", "4c", 0, 0.8121, 0.25], ["Zn", "8g", 0.2375, 0.1447, 0.25]], "relaxed_in": "r²SCAN", "starting_structure": "a calculated one from the Alexandria database"}, "ground_state": {"method": "r²SCAN", "program": "our DFT code", "energy_above_hull_meV_per_atom": 94, "magnetic_order": "none"}, "notes_on_the_results": {"notes": ["Within 1.5 eV of the Fermi level the density of states, per eV and atom and averaged over about 0.1 eV, is highest (0.50) at +1.20 eV. Within 1.5 eV of the Fermi level it is lowest (0.26) at the lower end of that range.", "The rest of the states lies in shells that aren't named, such as most elements' outer s, or in no orbital, as between the atoms. At the Fermi level it is so large that the named shells are a poor description. Most metals' empty p shells aren't projected on, so their neighbours' counts and shares take in part of that weight."]}, "run_times": {"this_property": ["Our DFT code, r²SCAN single point with density of states, 2 runs (10 atoms, 7×7×7 k-mesh, 2,028-point k-mesh for the density of states): 15 to 47 s each on 16 vCPUs.", "Of these, the runs added for the analysis of the shells (methods run: r²SCAN) used 13 vCPU-minutes.", "Of these, the runs added for the analysis of the Fermi level (methods run: r²SCAN) used 4.0 vCPU-minutes.", "A calculation may also rest on runs that weren't added for it."]}}